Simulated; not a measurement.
{"formula": "ZrS2", "space_group": "P-3m1", "property": "the optical frequencies, with the atoms that move in each", "method": {"name": "lattice dynamics at Γ, starting from the crystal as relaxed in rev-vdW-DF2", "program": "VASP 6.6.1", "run_in": "rev-vdW-DF2", "as_run": ["VASP calculated the vibrations at Γ from displacements in rev-vdW-DF2, for the relaxed crystal."], "in_general": "The harmonic frequencies at the zone centre of the primitive cell are calculated in the ground state's own method and magnetic order, for a metal or an insulator. They leave out the longitudinal shift, anharmonicity and the rest of the zone, so they can't show that a crystal is stable. Against 15 or more crystals' measurements, r²SCAN's and HSE06's highest frequency was typically 2 or 3% off, more if soft. Our DFT code gives the force constants, or VASP the forces on displaced atoms, from which our own scripts take them. The scripts impose the crystal's symmetry and the acoustic sum rule, and find the modes."}, "notes": ["VASP calculated the vibrations at Γ from displacements in rev-vdW-DF2, for the relaxed crystal."], "values": {"lowest_optical_vibration_at_Γ_in_cm⁻¹": 155, "highest_vibration_at_Γ_without_the_longitudinal_shift_in_cm⁻¹": 320}, "structure": {"cell": {"a": 3.657, "c": 5.82}, "sites": [["Zr", "1a", 0, 0, 0], ["S", "2d", "1/3", "2/3", 0.2507]], "relaxed_in": "rev-vdW-DF2", "starting_structure": "a calculated one from the Materials Project"}, "notes_on_the_results": {"notes": ["Optical vibrations at Γ in cm⁻¹, each with the element that has the largest share of its kinetic energy: 155 (×2, 59% S), 248 (×2, 100% S), 315 (100% S), 320 (59% S). In a polar crystal these are the transverse frequencies.", "Each element's frequency in cm⁻¹, if one of its atoms moved in every primitive cell, all in step, with the other atoms held, as a root mean square over sites and directions: Zr 144 and S 228. That leaves out the forces between an atom and its own copies, the nearest 3.7 Å away, so an atom that moved alone could be far faster. The root mean square of all the frequencies at Γ, with the three acoustic ones as zero, is 203 cm⁻¹."]}, "run_times": {"this_calculation": ["VASP, rev-vdW-DF2 forces in one displaced cell for Γ phonons, 3 runs (3 atoms, 450 k-points): 53 to 74 s each on 16 vCPUs (AMD EPYC), summing to 3.2 min."]}}